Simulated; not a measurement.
{"formula": "Mg2AgGe", "space_group": "P4/mmm", "property": "optical response and colour of a metal", "method": {"name": "r²SCAN", "program": "dft", "known_error": "In our tests on 21 metals, its reflectance near 633 nm missed the measured one by 4 percentage points in the median, but by 19 to 28 in copper, TiN and AuAl₂, and in an earlier test by 38 in VN."}, "notes": ["The spectrum is that of independent particles, without local fields or spin–orbit coupling. The free electrons' damping isn't calculated, but taken as 0.1 eV. The transitions between bands are smeared by 0.1 eV, and their lifetimes, which would smooth peaks and dips, are left out.", "A reflectance is a flat surface's at normal incidence, and the colour is that of its mirror reflection in daylight. They and ε are means over polarisations. The film is free-standing and has that mean ε, and the sunlight is AM1.5G. The sphere is far smaller than the wavelength, and a value for a range is a mean over photon energy. The dip is the lowest clear local minimum from 390 to 750 nm, and its place is only rough.", "r²SCAN puts the filled d bands of Ag too high, so any transitions from them begin too low, in a true metal by some tenths of an eV.", "The lowest plasmon is taken as the first energy at which ε₁ rises through zero with an ε₂ under 2, or under 5 if that zero is sharp. The strongest peak of energy loss can lie far higher. Over 8 eV ε₁ often grazes zero, so the plasmon can be many eV wide, and another zero could have counted. Its energy hasn't been tested against measurement."], "structure": {"cell": {"a": 3.359, "c": 6.551}, "sites": [["Mg", "2g", 0, 0, 0.2475], ["Ag", "1c", 0.5, 0.5, 0], ["Ge", "1d", 0.5, 0.5, 0.5]], "relaxed_in": "r²SCAN", "starting_structure": "a calculated one from the Alexandria database"}, "values": {"unscreened_plasma_energy_of_free_electrons_eV": 8.06, "least_unscreened_plasma_energy_over_polarisations_eV": 6.69, "polarisation_of_plasmon_and_onset": "across c", "lowest_plasmon_eV": 13.44, "interband_onset_eV": null, "reflectance_percent": {"450 nm": 74, "550 nm": 82, "633 nm": 86, "650 nm": 86}, "permittivity_at_633_nm": {"ε1": -24, "ε2": 10}, "dip_in_reflectance": {"wavelength_nm": 480, "reflectance_percent": 69}, "interband_ε2": {"0.5 eV": 91, "0.75 eV": 46, "1 eV": 33, "1.25 eV": 44, "1.5 eV": 25, "2 eV": 9.0, "3 eV": 5.1, "5 eV": 3.2}, "plasmonic_quality_−ε1/ε2_at_633_nm": 2.3, "colour_CIELAB": {"L*": 92, "a*": 2, "b*": 6, "C*": 7}, "sunlight_absorbed_by_an_opaque_piece_percent": 17, "daylight_through_a_10_nm_film_percent": 30, "width_of_hyperbolic_range_eV": 0.0, "absorption_of_a_small_sphere_in_water_um2_per_um3": {"400 to 700 nm": 14, "700 to 1350 nm": 1.6}, "mean_interband_ε2_from_800_to_2500_nm": 43}, "ground_state": {"method": "r²SCAN", "program": "dft", "energy_above_hull_meV_per_atom": 149, "magnetic_order": "none"}, "notes_on_the_results": {"notes": ["The free electrons' plasma energy is 8.06 eV (8.7 across c and 6.7 along c). The plasmon is given for light polarised across c, where the crystal conducts best. With the transitions between bands, the lowest plasmon lies at 13.44 eV, where that polarisation's ε₁ rises through zero and ε₂, with the free electrons' part, is 0.57.", "Up to 8 eV, the mean ε₂ of the transitions between bands has local peaks of 94 at 0.5 eV, 10 at 2.6 eV and 9.5 at 3.8 eV. For light polarised across c, the ε₂ of the transitions between bands is already over 1 at 0.3 eV, the lowest energy that is looked at, so no onset is given. A clear window, in which it stays under 1 just above the plasmon, is looked for only where the plasmon lies under 5 eV.", "At 633 nm, by axis, ε is −26 + 7.8i across c and −20 + 15i along c. Depending on the polarisation, it reflects 90% across c and 78% along c, a contrast of 12 points.", "Between 0.5 and 5 eV, a small sphere of it in water absorbs with its most prominent peak at 3.20 eV, where its cross-section for each volume is 66 μm² per μm³ and ε is −4.3 + 4.1i for the polarisation that absorbs most. By 5 eV that cross-section has risen further, to 123. The sphere's plasmon needs ε₁ near −3.5 and a small ε₂."]}, "run_times": {"this_property": ["r²SCAN single point with independent-particle optics (4 atoms, 810 k-points, 405-point k-mesh for the optics, 51 bands, k·p interpolation between the k-points): 21 s on 4 vCPUs (AMD EPYC)."]}}